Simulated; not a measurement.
{"formula": "Sr2V3O8", "space_group": "C2/m", "property": "electric field gradients and quadrupole couplings", "method": {"name": "r²SCAN+U (U = 1 eV on V)", "program": "dft", "known_error": "In our tests on 74 crystals, none a known magnet or with a U, 83 quadrupole couplings lay typically 10% from the measured ones, but small ones can be far off, and in four salts with nearly degenerate d orbitals Fe's Mössbauer splittings were mostly 1.6 to 3 times too large."}, "notes": ["The gradients are for atoms at rest. Vzz is the tensor's principal value of largest size. A coupling is the size of eQVzz/h, for the isotope's tabulated quadrupole moment Q (Stone, IAEA, INDC(NDS)-0833, 2021). A site's number counts its element's sites in the structure's order.", "The gradients are those of the magnetic state, whose order, uneven filling of the orbitals or slight distortion can give a site a gradient or an asymmetry that the structure's symmetry forbids. Where it makes a site's atoms differ, the largest is given. An NQR line leaves out the hyperfine field of that order, which would split it.", "The remaining notes are on the crystal's structure and ground state.", "r²SCAN+U can choose the wrong magnetic order, or give one to a crystal that really has none.", "A U can give moments to a compound with one d electron that really has none, as it does the metal SrVO₃, and VO₂, whose ions really pair."], "caution": "Some of these results are doubtful; see the notes after them.", "values": {"sites": {"Sr": {"Vzz_1e21_V_per_m2": -8.62, "asymmetry": 0.25, "isotope": "87Sr", "quadrupole_coupling_size_MHz": 63.6, "highest_NQR_line_MHz": 10.5}, "V1": {"Vzz_1e21_V_per_m2": -2.14, "asymmetry": 0.34, "Vzz_axis": "at 53° to its shortest bond (to O)", "isotope": "51V", "quadrupole_coupling_size_MHz": 2.69, "highest_NQR_line_MHz": 0.569}, "V2": {"Vzz_1e21_V_per_m2": 2.59, "asymmetry": 0.19, "Vzz_axis": "at 71° to its shortest bond (to O)", "isotope": "51V", "quadrupole_coupling_size_MHz": 3.26, "highest_NQR_line_MHz": 0.696}, "O1": {"Vzz_1e21_V_per_m2": 3.22, "asymmetry": 0.86, "isotope": "17O", "quadrupole_coupling_size_MHz": 2.0, "highest_NQR_line_MHz": 0.54}, "O2": {"Vzz_1e21_V_per_m2": 2.57, "asymmetry": 0.39, "isotope": "17O", "quadrupole_coupling_size_MHz": 1.59, "highest_NQR_line_MHz": 0.464}, "O3": {"Vzz_1e21_V_per_m2": -2.8, "asymmetry": 0.5, "isotope": "17O", "quadrupole_coupling_size_MHz": 1.73, "highest_NQR_line_MHz": 0.498}}}, "structure": {"cell": {"a": 11.706, "b": 6.298, "c": 4.934, "beta": 110.93}, "sites": [["Sr", "4i", 0.2774, 0, 0.8377], ["V", "2a", 0, 0, 0], ["V", "4h", 0, 0.2707, 0.5], ["O", "4i", 0.096, 0, 0.3867], ["O", "4i", 0.3999, 0, 0.5292], ["O", "8j", 0.0959, 0.2153, 0.8792]], "relaxed_in": "r²SCAN+U (U = 1 eV on V)", "starting_structure": "a guess, made by putting other elements into another crystal's structure, and relaxing or resizing it with learned potentials"}, "ground_state": {"method": "r²SCAN+U", "program": "dft", "energy_above_hull_meV_per_atom": 71, "magnetic_order": "ferromagnetic", "kind_of_order_is_decided_in_this_method": false}, "notes_on_the_results": {"notes": ["By Löwdin's projections, V1's d orbitals hold 3.14 electrons, and dxy + dx²−y² − (dxz + dyz)/2 − dz² is −0.02, with z along the axis of Vzz; V2's d orbitals hold 3.19 electrons, and dxy + dx²−y² − (dxz + dyz)/2 − dz² is −0.19, with z along the axis of Vzz. These counts move charge from anions to cations, so they compare only between sites with like neighbours, and to about 0.03 electron. A positive imbalance makes Vzz more positive, but uneven p orbitals, which aren't counted, often outweigh it.", "Where the asymmetry is near 1, Vzz's sign and axis say little.", "The remaining notes are on the crystal's structure and ground state.", "The magnetic order is undecided, since the lowest states are too close to rank with confidence.", "The gap depends on the order: in r²SCAN+U and on the same k-points, another state, with opposed spins and no net moment, has a gap that is 0.06 eV wider.", "The electrons with a U may settle in several states, and this is the lowest that a search found in this cell."]}, "run_times": {"this_property": ["r²SCAN+U single point with electric field gradients (13 atoms, 240 k-points, spin-polarised): 19 s on 16 vCPUs (AMD EPYC).", "r²SCAN+U single point (13 atoms, 240 k-points, spin-polarised): 22 s on 16 vCPUs (AMD EPYC).", "Together these used 11 vCPU-minutes."]}}